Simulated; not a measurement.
{"formula": "Cs2NpBr4F2", "space_group": "C2/m", "property": "relaxed structure and formation energy", "method": {"name": "r²SCAN+U (U = 1 eV on Np)", "program": "dft", "known_error": "On 18 oxides and halides of Np and Pu in our tests, each left out of the fit of its elements' energies, it missed measured formation enthalpies by 0.04 eV per atom on average, but, partly against estimated enthalpies, it put some halides 0.05 to 0.27 too low."}, "notes": ["A learned potential took the relaxation's first steps, and DFT finished it. No distortion of lower symmetry was looked for, except any that an order of spins or orbitals brings, so the crystal may be unstable against one.", "The values with spin–orbit coupling rest on a further run, with no atom moved and the spins started along c. All the others leave it out.", "The hull is built from a list of measured and predicted phases of these elements, in the same method. Most of those were relaxed by a learned potential and then loosely by DFT, which in a few left the potential's cell as it was.", "The energies of the metals with a U, and of O₂, F₂ and Cl₂, each have a shift that is fitted to measured formation enthalpies.", "In our tests on halides, partly against estimated enthalpies, the method favoured trivalent Np too much, by up to 0.25 eV per atom, which bears on the energy above the hull.", "The formation energy is relative to bcc Cs, Np's fitted energy, solid Br₂ and F₂'s fitted energy.", "Our list of phases has no other structure of this formula, so none was compared.", "The moments on neptunium are the spins alone, without the orbital moment, which opposes the spin and is usually as large or larger. The real moments on neptunium, and their order, may be quite different, or they may vanish.", "Neptunium has no stable isotope, so this crystal is radioactive.", "The formation energy isn't corrected for spin–orbit coupling.", "In our tests on NpO₂ and PuO₂, the gap in r²SCAN+U was 0.9 to 1.4 eV too narrow (against the measured gaps in McCleskey et al., J. Appl. Phys. 113, 013515, 2013).", "r²SCAN+U can choose the wrong magnetic order, or give one to a crystal that really has none."], "caution": "Some of these results are doubtful; see the notes after them.", "values": {"formation_energy_eV_per_atom": -2.485, "energy_above_hull_meV_per_atom": 30, "band_gap_eV": 2.14, "gap_is_direct": false, "least_direct_gap_eV": 2.22, "density_g_per_cm3": 4.68, "volume_Å3_per_atom": 33.93, "magnetic_order": "ferromagnetic", "kind_of_order_is_decided_in_this_method": false, "net_moment_μB_per_formula_unit": 3.0, "band_gap_with_spin_orbit_eV": 2.12, "dimensions_of_bonding": 3, "is_polar": false, "nearest_neighbours_Å": {"Np–F": 2.09, "Np–Br": 2.82, "Cs–F": 3.09}, "neighbours": {"Cs": "1 F at 3.09 Å and 8 Br at 3.75 to 3.86 Å", "Np": "2 F at 2.09 Å (180° apart) and 4 Br at 2.82 Å [NpF₂Br₄ octahedron]", "Br": "1 Np at 2.82 Å and 4 Cs at 3.75 to 3.86 Å", "F": "1 Np at 2.09 Å and 1 Cs at 3.09 Å"}, "lowest_mixture_of_other_formulas": [{"formula": "Cs2NpBr6", "space_group": "I4/mmm", "share_of_atoms": 0.52, "formation_energy_eV_per_atom": -1.923, "structure_is_from": "the Materials Project"}, {"formula": "CsNp6F25", "space_group": "R-3m", "share_of_atoms": 0.284, "formation_energy_eV_per_atom": -3.932, "structure_is_by_analogy": true}, {"formula": "CsBr", "space_group": "Pm-3m", "share_of_atoms": 0.196, "formation_energy_eV_per_atom": -2.027, "structure_is_from": "the Materials Project"}], "energy_above_that_mixture_meV_per_atom": 30}, "structure": {"cell": {"a": 12.498, "b": 8.105, "c": 6.175, "beta": 102.4}, "sites": [["Cs", "4i", 0.3304, 0, 0.6697], ["Np", "2a", 0, 0, 0], ["Br", "8j", 0.1004, 0.2515, 0.7988], ["F", "4i", 0.1351, 0, 0.2668]], "relaxed_in": "r²SCAN+U (U = 1 eV on Np)", "before_relaxation": {"source": "a calculated one from the Alexandria database", "space_group": "C2/m", "cell": {"a": 12.68, "b": 8.248, "c": 6.248, "beta": 101.44}, "sites": [["Cs", "4i", 0.3309, 0, 0.6747], ["Np", "2a", 0, 0, 0], ["Br", "8j", 0.0996, 0.2491, 0.8001], ["F", "4i", 0.1311, 0, 0.2592]]}}, "notes_on_the_results": {"notes": ["Another state ties with parallel spins, which are shown by convention.", "The lowest orders that were compared lie within 1 meV per magnetic atom of each other, so in this method the crystal would order only below about 10 K, if at all, unless other pairs of spins couple more strongly.", "The magnetic order is undecided, since the lowest states are too close to rank with confidence.", "The gap depends on the order: in r²SCAN+U and on the same k-points, another state, with opposed spins and no net moment, has a gap that is 0.18 eV wider.", "Occupations of the f shells' natural orbitals, out of 1 for each spin, with U = 1 eV on Np: Np, majority 1.00 × 3, 0.17, 0.13, 0.12, 0.00 and minority 0.12, 0.09, 0.08, 0.03 × 2, 0.02, 0.00. These 5f orbitals are found without spin–orbit coupling, which would mix them, so the real states are combinations of them.", "The electrons with a U may settle in several states, and this is the lowest that a search found in this cell.", "The band gap is indirect, from the zone-boundary point k = (0, 0, 0.5) to the zone-boundary point k = (0.5, 0.5, 0). Both edges of the gap belong to the majority spin. The least direct gap within one spin lies at the zone-boundary point k = (0, 0, 0.5). Here k is in the reciprocal axes of the conventional cell."]}, "run_times": {"relaxation_and_ground_state": ["The learned potential PET-OMat, first guess at the structure, which DFT may not use (9 atoms): 7 s on 4 vCPUs (AMD EPYC).", "r²SCAN+U single point, 12 runs: from 11 s (9 atoms, 30 k-points, light settings) to 46 s (9 atoms, 30 k-points, spin-polarised) on 4 vCPUs, summing to 4.6 min.", "r²SCAN+U single point, 5 runs (spin-polarised): from 13 s (18 atoms, 24 k-points, light settings) to 1.7 min (18 atoms, 72 k-points) on 16 vCPUs, summing to 3.0 min.", "r²SCAN+U search for the lowest filling of the orbitals, 2 runs (9 atoms, 9 k-points, spin-polarised, light settings): 9 to 26 s each on 4 vCPUs (AMD EPYC).", "r²SCAN+U relaxation (9 atoms, 30 k-points, spin-polarised, 6 steps): 25 s on 16 vCPUs (AMD EPYC).", "r²SCAN+U single point with band energies, 3 runs (9 atoms, 144 k-points, spin-polarised): from 22 s (bands at 80 k-points) to 33 s (bands at 29 k-points) on 16 vCPUs, summing to 79 s.", "r²SCAN+U single point with band energies (9 atoms, 24 k-points, bands at 13 k-points, spin-polarised): 47 s on 4 vCPUs (Intel Xeon).", "r²SCAN+U+SOC single point with band energies (9 atoms, 24 k-points, bands at 13 k-points): 58 s on 16 vCPUs (Intel Xeon).", "Together these used 1.9 vCPU-hours."]}}